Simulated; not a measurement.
{"formula": "Zr2ZnB2", "space_group": "Cmmm", "property": "electric field gradients and quadrupole couplings", "method": {"name": "r²SCAN", "program": "dft", "known_error": "In our tests on 74 crystals, 83 quadrupole couplings of various elements lay typically 10% from the measured ones, and within 25% four times in five, though small ones can be far off."}, "notes": ["The gradients are for atoms at rest. Vzz is the tensor's principal value of largest size. A coupling is the size of eQVzz/h, for the isotope's tabulated quadrupole moment Q (Stone, IAEA, INDC(NDS)-0833, 2021)."], "caution": "Some of these results are doubtful; see the notes after them.", "structure": {"cell": {"a": 3.172, "b": 12.335, "c": 3.468}, "sites": [["Zr", "4i", 0, 0.1383, 0], ["Zn", "2c", 0.5, 0, 0.5], ["B", "4j", 0, 0.2823, 0.5]], "relaxed_in": "r²SCAN", "starting_structure": "a calculated one from the Open Quantum Materials Database"}, "values": {"sites": {"Zr": {"Vzz_1e21_V_per_m2": -3.07, "asymmetry": 0.61, "isotope": "91Zr", "quadrupole_coupling_size_MHz": 13.1, "highest_NQR_line_MHz": 3.69}, "Zn": {"Vzz_1e21_V_per_m2": 2.25, "asymmetry": 0.11, "isotope": "67Zn", "quadrupole_coupling_size_MHz": 6.63, "highest_NQR_line_MHz": 1.99}, "B": {"Vzz_1e21_V_per_m2": 0.47, "asymmetry": 0.42, "Vzz_axis": "along b", "isotope": "11B", "quadrupole_coupling_size_MHz": 0.459, "highest_NQR_line_MHz": 0.236}}}, "ground_state": {"method": "r²SCAN", "program": "dft", "energy_above_hull_meV_per_atom": 6, "magnetic_order": "none"}, "notes_on_the_results": {"notes": ["By Löwdin's projections, B's p orbital along the axis of Vzz holds 0.93 electrons, and the two across it 0.90 each on average. These counts move charge from anions to cations, so they compare only between sites with like neighbours, and to about 0.03 electron. In our tests an imbalance of under 0.2 electron followed the gradient poorly.", "At Zr and Zn, a coarser mesh of k-points may change the gradient by up to a quarter, or by 0.04 × 10²¹ V/m² where it is small."]}, "run_times": {"this_property": ["r²SCAN single point with electric field gradients (5 atoms, 5,832 k-points): 10 s on 16 vCPUs (AMD EPYC).", "r²SCAN single point with electric field gradients (5 atoms, 2,646 k-points): 14 s on 4 vCPUs (AMD EPYC).", "r²SCAN single point (5 atoms, 1,280 k-points): 15 s on 4 vCPUs (AMD EPYC).", "Together these used 4.6 vCPU-minutes."]}}